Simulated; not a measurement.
{"series": "on α-cristobalite SiO₂(101) with 4.9 single silanols per nm²: first ZrCp(NMe₂)₃ binds at O–H and loses NMe₂ as HNMe₂; and in this step HY replaces the grafted group's NMe₂ with Y, releasing HNMe₂", "what_changes": "the molecule HY", "about": "These values are gathered from the members' own records, and the series may have further members that aren't given here. A pair of members is compared in the methods that have both. The methods disagree on it if two put it in opposite orders, each by more than any stated margin, and it's otherwise too close to tell if one is within that margin. Signs are counted likewise. A percentage is null where the mean size is within the margin. Agreement between methods doesn't show that they're right.", "quantities": [{"quantity": "the saddle's energy from the gas, in eV", "methods_and_checks": ["Plane-wave PAW DFT on slabs in the DFT code, with no zero-point terms. A learned potential proposed the structures, r²SCAN+rVV10 converged them, and any other method is a single point on those. This sort of step missed our check against measurements. Against 4 measured apparent activation energies, of silanes with silica's OH and of water with Al–CH₃, with zero-point terms added, r²SCAN+rVV10 was off by 0.27 eV on average (31% of their mean size), and too low in 2. On the same structures the error was 0.26 eV (30%) in HSE06-D3(BJ), 0.28 eV (33%) in rev-vdW-DF2, 0.48 eV (56%) in RPBE. Of 5 differences over 0.3 eV between those cases, r²SCAN+rVV10 had the right sign in 3, and was off by 0.45 eV (55%) on average. One reference was measured in supercritical CO₂, and one is our slope through two measured rates. No barrier of a metal precursor, or on a nitride, was checked. As a rough test of energies, one molecule's ligand exchanges in r²SCAN+rVV10 released this share of a whole cycle's measured heat, which includes the film's condensation: 72% for Al₂O₃. RPBE has no dispersion term, so can put a state that dispersion binds, as it does a large adsorbed molecule, far too high. The methods' agreement is therefore also counted without it."], "members": [{"member": "H₂O", "note": "Its own record lists a doubt.", "r²SCAN+rVV10": -0.5, "HSE06-D3(BJ)": -0.34, "rev-vdW-DF2": -0.33, "RPBE": 0.37, "ωB97M-V": -0.41}, {"member": "NH₃", "note": "Its own record lists a doubt. Its path starts with a bond already parted, so its barrier may be only a later part's. Its barrier is out of a deeper well, in which a bond has already changed.", "r²SCAN+rVV10": -0.16, "HSE06-D3(BJ)": -0.01, "rev-vdW-DF2": -0.04, "RPBE": 0.82, "ωB97M-V": -0.09}], "agreement": {"margin": 0.03, "all methods but RPBE": {"on_each_member's_sign": {"agree": 1, "disagree": 0, "too_close_to_tell": 1}, "on_each_pair's_order": {"agree": 1, "disagree": 0}}, "all methods": {"on_each_member's_sign": {"agree": 0, "disagree": 2}, "on_each_pair's_order": {"agree": 1, "disagree": 0}}, "HSE06-D3(BJ) against r²SCAN+rVV10": {"on_each_member's_sign": {"agree": 1, "disagree": 0, "too_close_to_tell": 1}, "on_each_pair's_order": {"agree": 1, "disagree": 0}, "mean_difference": 0.155, "mean_absolute_difference_as_percent_of_the_mean_size": 47.0, "mean_absolute_difference_in_changes_between_members_as_percent_of_their_mean_size": 2.9}, "rev-vdW-DF2 against r²SCAN+rVV10": {"on_each_member's_sign": {"agree": 2, "disagree": 0}, "on_each_pair's_order": {"agree": 1, "disagree": 0}, "mean_difference": 0.145, "mean_absolute_difference_as_percent_of_the_mean_size": 43.9, "mean_absolute_difference_in_changes_between_members_as_percent_of_their_mean_size": 14.7}, "ωB97M-V against r²SCAN+rVV10": {"on_each_member's_sign": {"agree": 2, "disagree": 0}, "on_each_pair's_order": {"agree": 1, "disagree": 0}, "mean_difference": 0.08, "mean_absolute_difference_as_percent_of_the_mean_size": 24.2, "mean_absolute_difference_in_changes_between_members_as_percent_of_their_mean_size": 5.9}, "RPBE against r²SCAN+rVV10": {"on_each_member's_sign": {"agree": 0, "disagree": 2}, "on_each_pair's_order": {"agree": 1, "disagree": 0}, "mean_difference": 0.925, "mean_absolute_difference_as_percent_of_the_mean_size": 280.3, "mean_absolute_difference_in_changes_between_members_as_percent_of_their_mean_size": 32.4}}}, {"quantity": "the adsorption energy, in eV", "methods_and_checks": ["Plane-wave PAW DFT on slabs in the DFT code, with no zero-point terms. A learned potential proposed the structures, r²SCAN+rVV10 converged them, and any other method is a single point on those. This sort of step missed our check against measurements. Against 4 measured apparent activation energies, of silanes with silica's OH and of water with Al–CH₃, with zero-point terms added, r²SCAN+rVV10 was off by 0.27 eV on average (31% of their mean size), and too low in 2. On the same structures the error was 0.26 eV (30%) in HSE06-D3(BJ), 0.28 eV (33%) in rev-vdW-DF2, 0.48 eV (56%) in RPBE. Of 5 differences over 0.3 eV between those cases, r²SCAN+rVV10 had the right sign in 3, and was off by 0.45 eV (55%) on average. One reference was measured in supercritical CO₂, and one is our slope through two measured rates. No barrier of a metal precursor, or on a nitride, was checked. As a rough test of energies, one molecule's ligand exchanges in r²SCAN+rVV10 released this share of a whole cycle's measured heat, which includes the film's condensation: 72% for Al₂O₃. RPBE has no dispersion term, so can put a state that dispersion binds, as it does a large adsorbed molecule, far too high. The methods' agreement is therefore also counted without it."], "members": [{"member": "H₂O", "note": "Its own record lists a doubt.", "r²SCAN+rVV10": -0.72, "HSE06-D3(BJ)": -0.69, "rev-vdW-DF2": -0.66, "RPBE": -0.28, "ωB97M-V": -0.65}, {"member": "NH₃", "note": "Its own record lists a doubt. Its path starts with a bond already parted, so its barrier may be only a later part's. Its barrier is out of a deeper well, in which a bond has already changed.", "r²SCAN+rVV10": -0.7, "HSE06-D3(BJ)": -0.71, "rev-vdW-DF2": -0.68, "RPBE": -0.38, "ωB97M-V": -0.63}], "agreement": {"margin": 0.03, "all methods but RPBE": {"on_each_member's_sign": {"agree": 2, "disagree": 0}, "on_each_pair's_order": {"agree": 0, "disagree": 0, "too_close_to_tell": 1}}, "all methods": {"on_each_member's_sign": {"agree": 2, "disagree": 0}, "on_each_pair's_order": {"agree": 0, "disagree": 0, "too_close_to_tell": 1}}, "HSE06-D3(BJ) against r²SCAN+rVV10": {"on_each_member's_sign": {"agree": 2, "disagree": 0}, "on_each_pair's_order": {"agree": 0, "disagree": 0, "too_close_to_tell": 1}, "mean_difference": 0.01, "mean_absolute_difference_as_percent_of_the_mean_size": 2.8, "mean_absolute_difference_in_changes_between_members_as_percent_of_their_mean_size": null}, "rev-vdW-DF2 against r²SCAN+rVV10": {"on_each_member's_sign": {"agree": 2, "disagree": 0}, "on_each_pair's_order": {"agree": 0, "disagree": 0, "too_close_to_tell": 1}, "mean_difference": 0.04, "mean_absolute_difference_as_percent_of_the_mean_size": 5.6, "mean_absolute_difference_in_changes_between_members_as_percent_of_their_mean_size": null}, "ωB97M-V against r²SCAN+rVV10": {"on_each_member's_sign": {"agree": 2, "disagree": 0}, "on_each_pair's_order": {"agree": 0, "disagree": 0, "too_close_to_tell": 1}, "mean_difference": 0.07, "mean_absolute_difference_as_percent_of_the_mean_size": 9.9, "mean_absolute_difference_in_changes_between_members_as_percent_of_their_mean_size": null}, "RPBE against r²SCAN+rVV10": {"on_each_member's_sign": {"agree": 2, "disagree": 0}, "on_each_pair's_order": {"agree": 0, "disagree": 0, "too_close_to_tell": 1}, "mean_difference": 0.38, "mean_absolute_difference_as_percent_of_the_mean_size": 53.5, "mean_absolute_difference_in_changes_between_members_as_percent_of_their_mean_size": null}}}, {"quantity": "the reaction energy, in eV", "methods_and_checks": ["Plane-wave PAW DFT on slabs in the DFT code, with no zero-point terms. A learned potential proposed the structures, r²SCAN+rVV10 converged them, and any other method is a single point on those. This sort of step missed our check against measurements. Against 4 measured apparent activation energies, of silanes with silica's OH and of water with Al–CH₃, with zero-point terms added, r²SCAN+rVV10 was off by 0.27 eV on average (31% of their mean size), and too low in 2. On the same structures the error was 0.26 eV (30%) in HSE06-D3(BJ), 0.28 eV (33%) in rev-vdW-DF2, 0.48 eV (56%) in RPBE. Of 5 differences over 0.3 eV between those cases, r²SCAN+rVV10 had the right sign in 3, and was off by 0.45 eV (55%) on average. One reference was measured in supercritical CO₂, and one is our slope through two measured rates. No barrier of a metal precursor, or on a nitride, was checked. As a rough test of energies, one molecule's ligand exchanges in r²SCAN+rVV10 released this share of a whole cycle's measured heat, which includes the film's condensation: 72% for Al₂O₃. RPBE has no dispersion term, so can put a state that dispersion binds, as it does a large adsorbed molecule, far too high. The methods' agreement is therefore also counted without it."], "members": [{"member": "H₂O", "note": "Its own record lists a doubt.", "r²SCAN+rVV10": -0.61, "HSE06-D3(BJ)": -0.62, "rev-vdW-DF2": -0.58, "RPBE": -0.93, "ωB97M-V": -0.65}, {"member": "NH₃", "note": "Its own record lists a doubt. Its path starts with a bond already parted, so its barrier may be only a later part's. Its barrier is out of a deeper well, in which a bond has already changed.", "r²SCAN+rVV10": 0.12, "HSE06-D3(BJ)": 0.08, "rev-vdW-DF2": 0.13, "RPBE": -0.27, "ωB97M-V": 0.09}], "agreement": {"margin": 0.03, "all methods but RPBE": {"on_each_member's_sign": {"agree": 2, "disagree": 0}, "on_each_pair's_order": {"agree": 1, "disagree": 0}}, "all methods": {"on_each_member's_sign": {"agree": 1, "disagree": 1}, "on_each_pair's_order": {"agree": 1, "disagree": 0}}, "HSE06-D3(BJ) against r²SCAN+rVV10": {"on_each_member's_sign": {"agree": 2, "disagree": 0}, "on_each_pair's_order": {"agree": 1, "disagree": 0}, "mean_difference": -0.025, "mean_absolute_difference_as_percent_of_the_mean_size": 6.8, "mean_absolute_difference_in_changes_between_members_as_percent_of_their_mean_size": 4.1}, "rev-vdW-DF2 against r²SCAN+rVV10": {"on_each_member's_sign": {"agree": 2, "disagree": 0}, "on_each_pair's_order": {"agree": 1, "disagree": 0}, "mean_difference": 0.02, "mean_absolute_difference_as_percent_of_the_mean_size": 5.5, "mean_absolute_difference_in_changes_between_members_as_percent_of_their_mean_size": 2.7}, "ωB97M-V against r²SCAN+rVV10": {"on_each_member's_sign": {"agree": 2, "disagree": 0}, "on_each_pair's_order": {"agree": 1, "disagree": 0}, "mean_difference": -0.035, "mean_absolute_difference_as_percent_of_the_mean_size": 9.6, "mean_absolute_difference_in_changes_between_members_as_percent_of_their_mean_size": 1.4}, "RPBE against r²SCAN+rVV10": {"on_each_member's_sign": {"agree": 1, "disagree": 1}, "on_each_pair's_order": {"agree": 1, "disagree": 0}, "mean_difference": -0.355, "mean_absolute_difference_as_percent_of_the_mean_size": 97.3, "mean_absolute_difference_in_changes_between_members_as_percent_of_their_mean_size": 9.6}}}]}